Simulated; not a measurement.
{"material": "amorphous Al₂O₃", "defect": "Cl in place of O", "method": "These results are calculated by density functional theory, in the hybrid HSE06 unless a key names another functional. The film is modelled by 6 periodic cells, with no surface, which were chosen from 8 for a low energy and a wide gap. First the learned potential PET-MAD-S 1.6 quenched them from the melt at about 60 K/ps, with springs to keep hot anions from pairing. r²SCAN then aged each by keeping whichever of over 100 local disturbances lowered it, and r²SCAN+rVV10 relaxed it to zero stress. Plain r²SCAN then relaxed its atoms once more. Each site is a random O atom of a cell. The film only relaxes about the defect, and isn't melted or annealed with it, so an impurity that was there during growth may be bonded otherwise. Our plane-wave PAW DFT code relaxed each charge at fixed volume and spin, first in r²SCAN (500 eV) from distorted starts and from the neighbouring charges' structures, and then in HSE06 (450 eV) from the best of those, at the k-point (¼, ¼, ¼), with Γ too for the band edges. Spin–orbit coupling and zero-point motion are left out. Charged cells have Kumagai and Oba's correction, and vertical levels that of Gake et al., both in our own code, with the film's dielectric constants from perturbation theory in r²SCAN, at Γ in one to three of its cells.", "known_error": "In our tests, mostly on vacancies, H and main-group guests in oxides and nitrides, a site's thermodynamic level in HSE06 moved by 0.05 eV in VASP at the same structures (root mean square), by 0.2 in a cell four times as large, and by 0.2 with 60% more starts, which moved a mean of six sites by 0.1. Most hardly moved, and a few by 1 eV or more. Those starts moved HSE06's vertical levels by 0.4 eV, and formation energies in both HSE06 and r²SCAN by 0.2, apart from two sites in Si₃N₄. Where we compared them, HSE06's gaps of such cells lay from about 1.5 eV under measured ones (SiO₂ and AlN) to about 1 over (Nb₂O₅), so whether a level near an edge is in a real film's gap isn't settled.", "check_against_measurements": "In HSE06, eleven vertical levels in amorphous oxides were 0.9 eV from measured absorption, photoemission and detrapping energies (root mean square), which misses our bar of 0.6, though an absorption also has the attraction that these leave out. The error in a change was 1.2 eV, against 2.1 for predicting none. HSE06's thermodynamic levels in two silicate glasses failed against redox potentials in melts: under 80% of pairs were in order, and changes were worse than predicting none. A melt compensates each charge and these cells don't, and the errors follow the defect's charge, by about 1 eV for each unit.", "definitions": "A level is the Fermi level at which two relaxed charges are equal in energy, whatever barrier lies between them. A vertical level keeps the atoms of its first charge, and has no attraction between electron and hole. Each method's edges are its own highest filled and lowest empty levels of the same cell with nothing added. They can be tail states, and they and the film's own traps can lie on the miscoordinated atoms that a fast quench leaves. U is the level at which a charge gains an electron less that at which it loses one. It is given only at sites where every carrier is on or beside the defect, so its mean needn't be the difference of the mean levels. A carrier counts as spread if under about half of it lies in a sphere of 15 atoms' volume. So small a cell can't hold a shallow, hydrogen-like state. A state with no unpaired electron is spin-restricted. Each method has its own state of each charge, which is the lowest that it found, except that one with a spread carrier has to be 0.7 eV lower to count, and one with a carrier trapped elsewhere 0.5 eV. Charges that weren't tried can be lower, as the film itself can trap further carriers. A bond is any contact within 0.45 Å of the covalent radii's sum that no third atom bridges at over 80°. Formation energies have the Fermi level at the method's own valence edge, and exchange atoms with Cl₂ molecules and O₂ molecules. They leave out what the glass itself gained, where undoing the defect shows a gain. An atom's spin or share is that in its Voronoi cell.", "charges_tried": ["+1", "0", "−1"], "site": "1 of 6", "place_angstrom": [7.03, 10.84, 1.94], "bonds_of_the_O_that_was_there_in_r2scan": "Al at 1.73, Al at 1.80, Al at 1.92 Å", "the_host_cells_atoms_by_number_of_bonds_in_r2scan": {"Al": {"4": 16, "5": 25, "6": 3}, "O": {"3": 57, "4": 9}}, "structure_before_relaxing_made_from_the_r2scan_host": {"lattice_angstrom": [[10.449, 0.259, -0.019], [0.262, 10.756, 0.165], [-0.018, 0.166, 10.526]], "positions_angstrom": {"Al1": [6.58, 10.98, 6.12], "Al2": [1.52, 3.31, 2.31], "Al3": [10.37, 10.93, 10.51], "Al4": [8.77, 9.14, 6.63], "Al5": [0.96, 8.06, 4.69], "Al6": [7.98, 6.15, 5.68], "Al7": [7.41, 5.79, 0.95], "Al8": [1.61, 1.05, 4.25], "Al9": [8.69, 9.91, 3.99], "Al10": [6.87, 8.11, 9.58], "Al11": [3.22, 6.97, 6.41], "Al12": [0.59, 3.12, 9.96], "Al13": [7.49, 10.69, 8.89], "Al14": [1.97, 8.17, 0.34], "Al15": [7.81, 3.78, 6.49], "Al16": [9.69, 1.61, 2.25], "Al17": [3.84, 7.44, 8.91], "Al18": [6.01, 8.2, 6.85], "Al19": [8.77, 5.45, 8.91], "Al20": [4.64, 2.1, 4.0], "Al21": [2.36, 0.94, 8.54], "Al22": [9.95, 7.95, 9.27], "Al23": [9.3, 7.01, 3.03], "Al24": [0.28, 5.63, 0.72], "Al25": [6.92, 1.86, 1.5], "Al26": [3.53, 3.02, 10.41], "Al27": [8.29, 2.46, 8.82], "Al28": [2.07, 0.73, 1.0], "Al29": [0.48, 2.52, 6.94], "Al30": [1.43, 8.69, 7.69], "Al31": [2.34, 6.33, 3.1], "Al32": [4.79, 7.46, 1.51], "Al33": [3.37, 9.71, 3.6], "Al34": [5.03, 2.28, 7.23], "Al35": [3.55, 10.23, 6.75], "Al36": [7.92, 4.07, 3.42], "Al37": [2.69, 4.0, 5.0], "Al38": [4.94, 5.2, 5.42], "Al39": [5.03, 4.35, 2.28], "Al40": [3.0, 4.25, 7.91], "Al41": [9.11, 1.53, 5.36], "Al42": [6.05, 3.78, 9.64], "Al43": [5.94, 10.16, 3.1], "Al44": [8.3, 9.64, 1.15], "O45": [1.94, 4.58, 3.37], "O46": [7.37, 9.26, 7.85], "O47": [2.87, 2.28, 4.47], "O48": [5.61, 1.81, 5.51], "O49": [8.24, 3.07, 4.85], "O50": [7.26, 5.09, 9.97], "O51": [0.45, 1.38, 5.6], "O52": [5.01, 6.96, 5.99], "O53": [10.07, 8.86, 7.75], "O54": [2.48, 8.13, 3.67], "O55": [6.75, 4.95, 2.36], "O56": [8.8, 0.74, 9.12], "O57": [8.7, 5.3, 7.07], "O58": [3.09, 5.77, 5.11], "O59": [8.58, 5.74, 4.06], "O60": [0.42, 1.44, 0.49], "O61": [3.13, 1.2, 10.1], "O62": [4.38, 0.35, 3.52], "O63": [6.9, 3.4, 7.97], "O64": [2.2, 10.81, 2.81], "O65": [1.96, 10.34, 7.85], "O66": [0.55, 2.14, 3.14], "O67": [9.4, 3.76, 9.33], "O68": [7.63, 7.79, 6.01], "O69": [8.44, 10.92, 6.26], "O70": [6.68, 4.94, 5.61], "O71": [0.93, 1.95, 8.52], "O72": [2.21, 3.86, 9.5], "O73": [0.57, 3.97, 1.0], "O74": [9.1, 6.2, 1.45], "O75": [1.55, 7.63, 6.25], "O76": [3.39, 8.48, 7.52], "O77": [3.28, 6.01, 8.01], "O78": [5.64, 2.51, 2.51], "O79": [9.16, 0.23, 1.28], "O80": [1.66, 3.81, 6.61], "O81": [7.11, 9.7, 10.31], "O82": [8.29, 7.22, 9.16], "O83": [4.59, 4.06, 4.02], "O84": [6.38, 7.2, 0.72], "O85": [4.09, 6.06, 2.31], "O86": [1.51, 6.75, 1.33], "O87": [4.86, 3.98, 0.5], "O88": [5.26, 9.76, 6.36], "O89": [4.51, 3.19, 8.81], "O90": [9.11, 2.58, 7.05], "O91": [0.46, 6.75, 3.66], "O92": [5.56, 7.6, 8.55], "O93": [9.7, 9.16, 10.57], "O94": [8.35, 2.8, 2.16], "O95": [4.81, 8.87, 2.59], "O96": [3.57, 1.15, 7.28], "O97": [8.56, 8.64, 2.68], "O98": [4.19, 3.9, 6.51], "O99": [6.98, 2.36, 10.28], "O100": [3.71, 7.99, 10.61], "O101": [1.62, 10.07, 10.91], "O102": [6.21, 0.95, 7.76], "O103": [2.65, 10.26, 5.2], "O104": [9.19, 0.72, 3.74], "O105": [2.79, 2.45, 1.48], "O106": [7.01, 10.05, 4.48], "O107": [9.82, 9.03, 5.05], "O108": [10.35, 6.18, 9.54], "O109": [1.44, 7.9, 9.27], "Cl110": [7.03, 10.84, 1.94]}}, "gap_in_hse06_ev": 5.67, "gap_in_r2scan_ev": 4.57, "levels": [{"charges": "+1/0", "above_valence_edge_in_hse06_ev": 5.31, "below_conduction_edge_in_hse06_ev": 0.37, "above_valence_edge_in_r2scan_ev": 4.38, "notes_on_hse06": ["Here a carrier lies mainly on the film's atoms beyond the defect's first neighbours at charge 0, in a trap that the film has anyway or that the defect made."]}, {"charges": "0/−1", "above_valence_edge_in_hse06_ev": 4.5, "below_conduction_edge_in_hse06_ev": 1.17, "above_valence_edge_in_r2scan_ev": 3.77, "notes_on_hse06": ["Here a carrier lies mainly on the film's atoms beyond the defect's first neighbours at charge 0 and −1, in a trap that the film has anyway or that the defect made."]}, {"charges": "+1/−1", "above_valence_edge_in_hse06_ev": 4.91, "below_conduction_edge_in_hse06_ev": 0.77, "above_valence_edge_in_r2scan_ev": 4.07, "notes_on_hse06": ["Here a carrier lies mainly on the film's atoms beyond the defect's first neighbours at charge −1, in a trap that the film has anyway or that the defect made."]}], "states_in_hse06": [{"charge": "+1", "unpaired_electrons": 0, "lowest_of_the_charges_tried_at_fermi_levels": "below 4.91 eV", "formation_energy_in_hse06_ev": -0.03, "formation_energy_in_r2scan_ev": 0.83, "correction_included_in_hse06_ev": 0.28, "bonds_of_the_added_Cl": "Al at 2.17, Al at 2.36 Å", "unpaired_electrons_tried_in_either_method": [0], "starts": {"HSE06": 1, "r²SCAN": 8}, "largest_force_ev_per_angstrom": 0.029, "relaxed_positions_of_atoms_that_moved_over_0.15_angstrom": {"Al1": [6.6, 10.98, 6.59], "Al7": [7.47, 5.68, 1.11], "Al9": [8.88, 9.85, 3.9], "Al10": [6.85, 7.93, 9.77], "Al13": [7.52, 10.67, 9.12], "Al20": [4.8, 1.97, 4.16], "Al23": [9.52, 6.95, 3.05], "Al25": [7.26, 1.73, 1.33], "Al36": [7.42, 3.45, 3.31], "Al39": [4.91, 4.53, 2.29], "Al41": [9.09, 1.5, 5.21], "Al43": [5.76, 10.21, 2.72], "Al44": [8.48, 9.4, 1.31], "O45": [2.13, 4.49, 3.34], "O46": [7.41, 9.58, 7.76], "O48": [5.7, 1.77, 5.72], "O55": [6.69, 4.8, 2.39], "O59": [8.4, 6.21, 4.05], "O61": [2.96, 1.23, 10.04], "O62": [4.53, 0.23, 3.7], "O68": [7.55, 7.86, 6.13], "O69": [8.22, 10.78, 5.72], "O78": [6.27, 2.12, 2.86], "O79": [8.67, 0.42, 1.14], "O81": [7.25, 9.52, 10.45], "O82": [8.28, 7.31, 9.04], "O83": [4.76, 3.91, 3.97], "O84": [6.36, 7.09, 0.87], "O87": [4.87, 3.87, 0.63], "O91": [0.61, 6.49, 3.85], "O94": [8.5, 2.85, 2.02], "O95": [4.64, 8.88, 2.53], "O97": [9.44, 8.66, 2.62], "O99": [7.14, 2.52, 10.22], "O102": [6.25, 1.04, 8.04], "O104": [9.36, 0.67, 3.61], "O106": [7.4, 9.8, 2.87], "Cl110": [5.59, 11.29, 0.84]}}, {"charge": "0", "unpaired_electrons": 1, "carriers": "some trapped elsewhere in the film", "formation_energy_in_hse06_ev": 5.28, "formation_energy_in_r2scan_ev": 5.2, "bonds_of_the_added_Cl": "Al at 2.30, Al at 2.37 Å", "atoms_with_most_spin": [{"atom": "Al43", "spin": 0.34, "from_the_added_atom_angstrom": 2.4, "bonds": "O at 1.75, O at 1.77, O at 1.79, Cl at 2.37 Å"}, {"atom": "Al44", "spin": 0.24, "from_the_added_atom_angstrom": 3.3, "bonds": "O at 1.79, O at 1.79, O at 1.84, O at 1.85 Å"}], "other_minima": [{"uncorrected_energy_over_this_in_hse06_ev": 0.39, "unpaired_electrons": 1}, {"uncorrected_energy_over_this_in_hse06_ev": 0.74, "unpaired_electrons": 1}], "unpaired_electrons_tried_in_either_method": [1], "starts": {"HSE06": 3, "r²SCAN": 19}, "largest_force_ev_per_angstrom": 0.019, "relaxed_positions_of_atoms_that_moved_over_0.15_angstrom": {"Al3": [10.2, 10.95, 10.55], "Al25": [7.17, 1.77, 1.33], "Al36": [7.46, 3.56, 3.31], "Al39": [4.93, 4.58, 2.24], "Al44": [8.26, 9.42, 1.21], "O59": [8.51, 5.93, 4.11], "O60": [0.26, 1.37, 0.57], "O61": [2.91, 1.18, 10.05], "O78": [6.21, 2.28, 2.84], "O79": [8.59, 0.4, 1.21], "O83": [4.68, 4.0, 3.91], "O87": [4.86, 3.86, 0.59], "O94": [8.47, 2.86, 2.02], "O97": [8.82, 8.64, 2.72], "O99": [7.13, 2.46, 10.18], "O101": [1.47, 10.06, 10.99], "O106": [7.03, 10.14, 4.36], "Cl110": [5.53, 11.34, 0.95]}}, {"charge": "−1", "unpaired_electrons": 0, "carriers": "some trapped elsewhere in the film", "lowest_of_the_charges_tried_at_fermi_levels": "above 4.91 eV", "formation_energy_in_hse06_ev": 9.78, "formation_energy_in_r2scan_ev": 8.97, "correction_included_in_hse06_ev": 0.19, "bonds_of_the_added_Cl": "Al at 2.29, Al at 2.56 Å", "shortest_new_or_shortened_unbridged_contacts_between_the_films_cations": ["Al43–Al44 at 2.69 Å"], "trapped_pairs": [{"what": "a pair of electrons", "mainly_on": [{"atom": "Al43", "share": 0.3, "from_the_added_atom_angstrom": 2.7, "bonds": "O at 1.78, O at 1.81, O at 1.84, Al at 2.69 Å"}, {"atom": "Al44", "share": 0.21, "from_the_added_atom_angstrom": 3.4, "bonds": "O at 1.82, O at 1.83, O at 1.85, O at 1.99, Al at 2.69 Å"}]}], "other_minima": [{"uncorrected_energy_over_this_in_hse06_ev": 0.06, "unpaired_electrons": 0}], "unpaired_electrons_tried_in_either_method": [0, 2], "starts": {"HSE06": 2, "r²SCAN": 18}, "largest_force_ev_per_angstrom": 0.015, "relaxed_positions_of_atoms_that_moved_over_0.15_angstrom": {"Al3": [10.16, 10.92, 10.55], "Al21": [2.22, 0.96, 8.42], "Al25": [7.13, 1.69, 1.33], "Al26": [3.58, 2.86, 10.41], "Al36": [7.44, 3.54, 3.29], "Al39": [4.93, 4.58, 2.23], "Al43": [6.09, 10.09, 2.99], "Al44": [8.11, 9.51, 1.31], "O59": [8.52, 5.97, 4.11], "O60": [0.27, 1.39, 0.54], "O61": [2.81, 1.17, 10.0], "O78": [6.18, 2.31, 2.82], "O79": [8.66, 0.42, 1.17], "O94": [8.44, 2.84, 2.01], "O97": [8.91, 8.64, 2.71], "O99": [7.19, 2.47, 10.19], "O101": [1.43, 10.04, 11.03], "Cl110": [5.42, 11.54, 0.75]}}]}